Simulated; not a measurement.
{"film": "amorphous In–Ga–Zn oxide (In:Ga:Zn = 1:4:1)", "defect": "one added H", "series": "Added H atoms in amorphous In–Ga–Zn oxide (In:Ga:Zn = 1:4:1), from site to site", "method": "Plane-wave PAW DFT in our DFT code, at the one k-point (¼, ¼, ¼) and at the film's own fixed lattice. r²SCAN found the structures, with the middle of a smooth cutoff at 330 eV in the searches and then at 540 eV. HSE06, DD-PBE0 and HISS are single points at those structures, at 510 eV. DD-PBE0 has 1/ε∞ = 0.294 of exact exchange, by the film's calculated ε∞, and HISS is a double range-separated hybrid. An even number of electrons was relaxed without spin, and then tested for a lower magnetic state in r²SCAN, but in the hybrids only at saddles with a narrow gap. \"HSE06, relaxed\" is no single point, but has each structure converged again in HSE06. At each charge DFT relaxed starting structures about the site, and for a full shell that stayed there a learned potential proposed more. The lowest form at the site was taken, which needn't be the lowest in the cell. Where hops were searched, it then settled, step by step, into any lower minimum that it reaches with its electrons kept, either over less than 0.2 eV or, if that minimum is no hop away, by a way no higher than its lowest hop. Values are for the settled form unless they say otherwise. H was searched throughout one sphere, of radius 3.5 Å about an O, so its forms lie at different places. At +1 it's a hydroxyl. At −1 it was searched as H⁻ on metal, and separately as a hydroxyl beside two electrons that metals trap within 4.2 Å of the H, and a level takes the lower of those in each method unless it says otherwise. That second search mostly began by drawing two metals together as the O between them made way. It had no learned potential, hops or settling, so how fast its form arises is unknown, and charge 0 wasn't started from it. A formation energy has the Fermi level at the conduction edge, counts O from ½O₂ and H from ½H₂ at rest, and has Kumagai and Oba's correction for a charge's images. A level (q/q′) is the Fermi level at which those charges tie. Levels are counted from the same method's conduction edge in the perfect cell, with its atoms at rest, so a negative one is in the gap and a positive one in the band. That edge is at Γ, from a 2×2×2 mesh. Electrons that spread over more than a quarter of the atoms are the band's, and give no value. Atoms' shares and charges, lengths and harmonic wavenumbers are r²SCAN's. A free energy adds the ideal gas and three modes for each atom that comes or goes, and no other change in the film's vibrations or edges. To see whether the glass itself had relaxed, each full shell's form was undone, with any missing O put back in the best of up to 25 holes. A form one hop away wasn't, and may include such a gain. It's the end of one of the lowest few hops, and others may end lower. In, Ga and Zn count as bonded to O within 2.65, 2.35 and 2.5 Å, and to H within 2.45, 2.2 and 2.25. A bond to O is broken or made if it passes that by 0.15 Å on both sides. Coordinates are in Å from the O, the vacant site, the H or the middle of two H.", "film's_making": "The film is modelled by 8 cubic, periodic and stoichiometric cells of 174 atoms, with no surface and no hydrogen of their own. A learned potential cooled each from a melt, at 10 K/ps from 1,900 to 700 K, at no pressure. r²SCAN relaxed the cells to zero pressure, though a cube keeps a shear stress of about 1 GPa, and aged them: it put a vacancy (neutral, and +2) or a proton at each O, or a hydride beside each metal atom, relaxed, undid that and relaxed again, and kept any form that was over 0.04 eV lower with no O–O or metal–metal bond. A wider search can still find lower ones. A sputtered or ALD film isn't made so, and its structure may differ.", "known_errors": "At 34 sites r²SCAN's search was repeated with twice the effort and another seed. Of their 60 forms, 49 kept their energy within 0.05 eV. Seven came out lower, by up to 0.4 eV (about 30% of r²SCAN's gap), and four higher, by up to 0.75. Forms in five compositions were relaxed again in cells eight times as large, in r²SCAN at the lower cutoff and with no new search. Some bare vacancies then gave their electrons to the band, and fell by 0.4 to 1.5 eV (30% of r²SCAN's gap or more), so the small cell can hold forms that a film wouldn't. They were all three neutral ones whose filled level lay within 0.3 eV of the conduction edge, three of 13 from there to 0.7, and seven of nine at +1 within 0.6, but none of 13 deeper forms. With electrons kept at the defect, 39 levels moved by 0.05 eV (root mean square; 4% of that gap), and 81 formation energies by 0.06, but 20 others, in which more than five atoms move over 0.5 Å, by 0.18 (15%). At the same structures, 16 r²SCAN levels differed in VASP by 0.04 eV, and 40 formation energies by 0.07 (root mean squares; 3 and 5% of the gap). From each method's conduction edge, 29 levels lay on average 0.57 eV higher in r²SCAN than in the RPA with G₀W₀'s edge, and 0.40 higher in HSE06 (19 and 14% of G₀W₀'s gap). DD-PBE0's and HISS's differed from the RPA's by 2 and 5% of it (root mean squares), though their gaps are 17% wider. Those tests were made before the hydroxyl was searched at −1. With about twice the starts its energy stayed within 0.05 eV at 17 of 24 sites, fell at six, by up to 0.3 eV (about 25% of r²SCAN's gap), and rose at one, by 0.4. A site then also starts from the whole cell's other minima, which lowered about one in eight, by a median of 0.3 eV and up to 1.2. Others may be missed by as much. In cells eight times as large, 20 forms with two electrons trapped beside one H were relaxed again too. Five of the nine whose filled level lay over r²SCAN's conduction edge or within 0.3 eV of it gave them to the band, but none of 11 deeper ones. With their electrons kept, their levels moved by 0.05 eV (root mean square; 3% of r²SCAN's gap). With the hydroxyl, 13 r²SCAN levels differed in VASP by 0.02 eV (2% of the gap), and 11 lay on average 0.57 eV over the RPA's, HSE06's 0.36 over, DD-PBE0's 0.04 under and HISS's 0.06 over (19, 12, 1 and 2% of G₀W₀'s gap). The correction for images puts its whole charge at the H, which by a model of two point charges lowers its level by about 0.02 eV.", "lab_check": "We found no measured thermodynamic level or formation energy of this defect in an amorphous film, so those and their trends with composition are unchecked. r²SCAN and HSE06 make H a shallow donor in crystalline ZnO, In₂O₃ and β-Ga₂O₃, as H or muonium is observed to be, while DD-PBE0 and HISS put its (+1/−1) level 0.3 eV under β-Ga₂O₃'s conduction edge. In dense amorphous InGaZnO₄ each method makes the lowest H⁺ stabler than the lowest H⁻ up to the conduction edge, in all eight cells, and in HSE06 no neutral atom was stable at any of 58 sites, as measured carriers and muons imply. A hydroxyl beside two trapped electrons, which was searched after that check, is stabler than the cell's lowest H⁺ at the edge in one of them in DD-PBE0 and HISS, and in none in r²SCAN or HSE06. With no bar set, H⁻'s filled level there (at the 50 or so sites where it stood out from the valence band) was on average 27% shallower in HSE06 than a measured state that grows with H but may be OH's, and 3 to 6% deeper in HISS and DD-PBE0. Five of hydrogen's harmonic wavenumbers in crystalline ZnO and In₂O₃ were 5.3% from measured ones in r²SCAN (root mean square, with the stretches' anharmonicity taken out), which just misses our bar of 5%. HSE06's gap of amorphous InGaZnO₄ is 21% under measured ones, and DD-PBE0's and HISS's are 8 to 9% over.", "cell": {"atoms": "In12 Ga48 Zn12 O102", "side_Å": 13.08, "film's_density_g/cm³": 5.53}, "site": "cell 6, site 145, an O that was chosen at random, apart from its cell's others", "cell's_gap_eV": {"r²SCAN": 1.68, "HSE06": 2.82, "DD-PBE0": 3.96, "HISS": 3.75, "HSE06, relaxed": 2.9}, "calculated_static_permittivity_in_the_correction": 11.9, "charges": [{"charge": "+1", "starting_structures": "58, of which 7 went to another place or bonding", "hydrogen_is": "a hydroxyl", "hydrogen": [{"nearest_O_Å": 0.97, "next_O_Å": 2.35, "between_those_O_Å": 2.63, "nearest_O's_metals": "Ga at 1.89 Å (4 O), In at 2.35 Å (6 O), Zn at 2.38 Å (5 O)", "Bader_charge_e": 0.6}], "from_the_chosen_site_Å": 2.96, "film's_change": {"furthest_move": "Zn by 0.28 Å"}, "atoms_within_3.5_Å_xyz": "H 0.00 0.00 0.00; O 0.32 0.18 0.90; O 1.11 -2.06 -0.23; Ga 1.74 1.42 0.94; In 0.33 -2.01 1.76; O -2.59 -0.10 -0.75; O -0.69 0.25 -2.87; Ga -2.56 1.64 -0.03; Zn -0.63 1.51 2.64; O -1.51 2.54 1.18; O -1.77 -2.30 1.39; O 1.80 2.69 -0.34; Ga -2.75 -1.91 -0.21; In 3.01 -1.56 0.33; O -1.43 -2.71 -1.59; O 3.32 0.42 0.97", "H's_wavenumbers_cm⁻¹": [3690, 970, 569], "formation_energy_eV": {"r²SCAN": -0.93, "HSE06": -0.68, "DD-PBE0": -0.21, "HISS": -0.32, "HSE06, relaxed": -0.65}, "of_which_the_images'_correction_in_r²SCAN_eV": 0.13}, {"charge": "0", "searched_without": "any start from the hydroxyl beside trapped electrons, which with one electron may be a form too, and the lowest", "starting_structures": "2, of which 1 gave electrons to the conduction band", "hydrogen_is": "H on metal", "hydrogen": [{"nearest_O_Å": 2.219, "its_metals": "Zn at 1.75 Å (5 O), Ga at 2.13 Å (4 O)", "Bader_charge_e": -0.12}], "from_the_chosen_site_Å": 3.84, "film's_change": {"furthest_move": "O by 0.47 Å", "bonds_broken": "1 Ga–O"}, "formation_energy_eV": {"r²SCAN": 2.24, "HSE06": 2.57, "DD-PBE0": 2.62, "HISS": 2.73, "HSE06, relaxed": 2.47}}, {"charge": "−1", "searched_as": "H⁻ on metal", "starting_structures": "45, of which 13 went to another place or bonding and 5 gave electrons to the conduction band", "hydrogen_is": "H on metal", "hydrogen": [{"nearest_O_Å": 2.469, "its_metals": "Ga at 1.66 Å (4 O), Zn at 1.91 Å (5 O)", "Bader_charge_e": -0.48}], "from_the_chosen_site_Å": 3.47, "film's_change": {"furthest_move": "O by 0.62 Å", "move_over_0.5_Å": "2 O", "bonds_broken": "1 Ga–O", "bonds_made": "1 In–O"}, "atoms_within_3.5_Å_xyz": "H 0.00 0.00 0.00; Ga -1.59 -0.29 0.40; Zn 0.85 0.91 -1.45; O -1.32 -1.78 -1.08; Ga 0.46 -2.16 -1.22; O -1.57 1.26 1.58; O 0.39 -0.92 2.36; Ga -0.01 0.86 2.49; O 2.38 1.18 -0.11; O 1.98 -1.03 -1.52; O -2.51 0.71 -0.97; O -0.10 2.63 -1.08; O -0.47 0.10 -2.86; Ga 1.69 -2.00 1.77; Ga -1.91 2.44 -0.92; Ga -2.17 -0.49 -2.41; O 1.23 -3.09 0.29; Ga 3.31 -0.34 -0.40; O -2.83 -1.22 1.39", "H's_wavenumbers_cm⁻¹": [1532, 922, 800], "highest_filled_Kohn–Sham_level_with_over_8%_on_H,_where_near_or_over_the_valence_edge_eV": {"r²SCAN": -1.38, "HSE06": -2.34, "DD-PBE0": -3.44, "HISS": -3.17, "HSE06, relaxed": -2.34}, "formation_energy_eV": {"r²SCAN": 1.21, "HSE06": 1.15, "DD-PBE0": 0.7, "HISS": 0.92, "HSE06, relaxed": 1.11}, "of_which_the_images'_correction_in_r²SCAN_eV": 0.12, "a_lower_form_one_hop_away": {"hop": "H moves among the metals", "barrier_in_r²SCAN_eV": 0.99, "formation_energy_eV": {"r²SCAN": 0.98, "HSE06": 0.93, "DD-PBE0": 0.49, "HISS": 0.74, "HSE06, relaxed": 0.9}}, "to_add_for_a_free_energy_eV": {"for its H, against 0.05 bar of H₂": {"100 °C": 0.32}}}, {"charge": "−1", "searched_as": "a hydroxyl beside two trapped electrons", "starting_structures": "98, of which 26 gave electrons to the conduction band, 10 went to another place or bonding and 6 trapped their charge elsewhere in the film, but the structure given came from a search of the whole cell, whose runs are in that one's record", "hydrogen_is": "a hydroxyl", "hydrogen": [{"nearest_O_Å": 0.97, "next_O_Å": 2.38, "between_those_O_Å": 2.65, "nearest_O's_metals": "Ga at 1.87 Å (4 O), In at 2.37 Å (6 O)", "Bader_charge_e": 0.61}], "trapped_electrons": {"of_the_highest_filled_level": "In with 4 O has 26% (and gains 0.67 e), Ga with 3 O has 20% (and gains 0.52 e)", "closest_of_those_metals": "In–Ga at 2.93 Å, against 3.54 in the perfect film"}, "from_the_chosen_site_Å": 2.87, "film's_change": {"furthest_move": "O by 3.47 Å", "move_over_0.5_Å": "4 O, 2 Ga and 1 Zn", "bonds_broken": "1 In–O, 4 Ga–O and 1 Zn–O", "bonds_made": "1 In–O, 6 Ga–O and 1 Zn–O"}, "atoms_within_3.5_Å_xyz": "H 0.00 0.00 0.00; O 0.29 0.19 0.91; O 1.11 -2.09 -0.16; Ga 1.70 1.41 1.04; O -2.53 -0.01 -0.54; In 0.33 -2.01 1.80; O -0.59 0.28 -2.66; Ga -2.46 1.76 0.31; O -1.76 -2.27 1.49; Ga -2.73 -1.85 -0.12; O 1.87 2.73 -0.18; O -1.40 -2.68 -1.49; Ga -0.94 -1.49 -2.88; In 3.00 -1.57 0.42; O 3.25 0.39 1.04; Zn -0.31 1.04 3.30; O -2.11 2.34 -1.47", "H's_wavenumbers_cm⁻¹": [3685, 970, 531], "trapped_electrons'_Kohn–Sham_level_eV": {"r²SCAN": -1.12, "HSE06": -1.76, "DD-PBE0": -2.75, "HISS": -2.27, "HSE06, relaxed": -1.84}, "formation_energy_eV": {"r²SCAN": -0.01, "HSE06": -0.18, "DD-PBE0": -0.61, "HISS": -0.29, "HSE06, relaxed": -0.21}, "of_which_the_images'_correction_in_r²SCAN_eV": 0.03}], "level_(+1/−1)_from_the_conduction_edge_eV": {"r²SCAN": 0.46, "HSE06": 0.25, "DD-PBE0": -0.2, "HISS": 0.01, "HSE06, relaxed": 0.22}, "that_level_with_each_form_at_−1_eV": {"searched as H⁻ on metal": {"r²SCAN": 1.07, "HSE06": 0.92, "DD-PBE0": 0.46, "HISS": 0.62, "HSE06, relaxed": 0.88}, "searched as a hydroxyl beside two trapped electrons": {"r²SCAN": 0.46, "HSE06": 0.25, "DD-PBE0": -0.2, "HISS": 0.01, "HSE06, relaxed": 0.22}}, "that_level_with_the_lower_forms_one_hop_away_eV": {"r²SCAN": 0.46, "HSE06": 0.25, "DD-PBE0": -0.2, "HISS": 0.01, "HSE06, relaxed": 0.22}, "stable_charge_at_the_conduction_edge,_before_any_hop": {"r²SCAN": "+1", "HSE06": "+1", "DD-PBE0": "−1", "HISS": "+1", "HSE06, relaxed": "+1"}, "those_methods_agree_on_it": false, "notes": ["In the second form at −1, the film doesn't go back once the defect is undone, but in r²SCAN stays 0.93 eV over where it began."], "note_on_the_runs": "A run of rough relaxations has up to four, with the time of all and the steps of the longest.", "run_times": ["rough r²SCAN relaxations of a search, in our DFT code, 59 runs (174 to 175 atoms): 77 to 2,990 s each on 4 vCPUs (AMD EPYC, Intel Xeon).", "relaxations with a learned potential, and not DFT, 2 runs (175 atoms): 4 to 5 s each on one shared H100.", "r²SCAN relaxation and single point, in our DFT code, 6 runs (174 to 175 atoms): 203 to 720 s each on 8 vCPUs (AMD EPYC, Intel Xeon).", "single points in HSE06, DD-PBE0, HISS, with the search for lower states, in our DFT code, 4 runs (175 atoms): 43 to 87 s each on one H100.", "HSE06 relaxation and single point, in our DFT code, 4 runs (175 atoms): 25 to 48 s each on one H100.", "r²SCAN force constants by finite differences, in our DFT code, 3 runs (175 atoms): 186 to 584 s each on 8 vCPUs (AMD EPYC, Intel Xeon).", "the molecule H₂ in each method, in our DFT code (2 atoms): 68 s on one H200.", "single points in HSE06, DD-PBE0, HISS, with the search for lower states, in our DFT code (174 atoms): 970 s on 16 vCPUs (AMD EPYC).", "HSE06 relaxation and single point, in our DFT code (174 atoms): 1,206 s on 16 vCPUs (Intel Xeon).", "single points in r²SCAN, HSE06, DD-PBE0, HISS, with the search for lower states, in our DFT code (174 atoms): 3,591 s on 32 vCPUs (AMD EPYC).", "single points in HSE06, with the search for lower states, in our DFT code (174 atoms): 40 s on one H100."]}